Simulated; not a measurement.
{"formula": "Cs2CaZn2O4", "space_group": "C2/m", "property": "Bader charges", "method": {"name": "r²SCAN, with Bader's analysis of the density", "program": "our DFT code", "known_error": "In our tests on over 100 crystals, our DFT code's and VASP's mean charges of an element differed by 0.01 e in the median, and by about 0.3 e at most, in perchlorates, where our DFT code's match a calculation with all the electrons."}, "notes": ["Sites are numbered by element in the order of the structure's list, and are given only where an element's atoms differ by 0.05 e or more.", "A Bader charge is not an oxidation state: in a salt it's usually smaller, and in an alloy it also counts how the atoms share the space.", "Our own script averages the atoms' charges, and gives any maximum of the density on a bond between two like atoms of a non-metal or metalloid to those atoms.", "The remaining notes are on the crystal's structure and ground state.", "The gap in r²SCAN is typically 20 to 30% too narrow, by our tests."], "values": {"mean_charges_e": {"Cs": 0.81, "Ca": 1.55, "Zn": 1.17, "O": -1.37}, "charges_of_unlike_sites_e": {"O1": -1.35, "O2": -1.4}, "mean_basin_volumes_Å3": {"Cs": 30.3, "Ca": 11.9, "Zn": 10.9, "O": 15.9}}, "structure": {"cell": {"a": 13.616, "b": 3.559, "c": 6.827, "beta": 107.58}, "sites": [["Cs", "4i", 0.1309, 0, 0.53], ["Ca", "2a", 0, 0, 0], ["Zn", "4i", 0.3292, 0, 0.027], ["O", "4i", 0.2001, 0, 0.1232], ["O", "4i", 0.468, 0, 0.2029]], "relaxed_in": "r²SCAN", "starting_structure": "a calculated one from the Alexandria database"}, "ground_state": {"method": "r²SCAN", "program": "our DFT code", "energy_above_hull_meV_per_atom": 32, "magnetic_order": "none"}, "run_times": {"this_property": ["Our DFT code, r²SCAN single point with Bader charges (9 atoms, 270 k-points): 26 s on 4 vCPUs (Intel Xeon)."]}}